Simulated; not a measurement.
{"formula": "Li2Ba2SbAs", "space_group": "P-6m2", "property": "point defect", "of": {"defect": "Ba vacancy"}, "method": {"name": "HSE06 supercell at one k-point, with the atoms held where r²SCAN+rVV10 left them after a search in PBEsol, and corrected for its size", "program": "VASP 6.6.1, with our DFT code for the band gap and the permittivities, and pydefect 0.10.1 for the correction", "known_error": "This sort of defect wasn't checked systematically, but donors' levels deeper than 0.1 eV were 0.3 eV from measured ones on average, and anion vacancies' 0.5 eV; it binds localised holes less deeply than our study in r²SCAN, by up to 2 eV in the widest gaps."}, "notes": ["Charges from +4 to −2 were calculated, in a supercell of 48 atoms whose images lie 9.5 Å apart. There, at one mean-value k-point, away from Γ, VASP relaxed 27 defect structures with PBEsol, and then, with r²SCAN+rVV10, the best at each charge that the defect held. A relaxation stops, often at its first step in the second functional, once it is predicted to gain under 4 meV more in the first or 8 meV in the second, and that gain is counted. One that runs out of steps may have up to 50 meV left. The size correction (after Kumagai and Oba) uses a static permittivity of 17 to 29 by axis.", "At a charge of 0 or above, the vacancy's holes can bond the anions around it in many ways. So further starting structures brought those anions together, or moved one towards the empty site. The most promising new structures, if any, were also relaxed in r²SCAN+rVV10, and count where it finds them clearly lower. A still lower one isn't ruled out.", "The remaining notes are on the crystal's structure and ground state.", "Without spin–orbit coupling, a narrow gap in r²SCAN+rVV10 of a compound of Sb, Te, Hg or Tl can be too wide as well as too narrow.", "With spin–orbit coupling a gap in r²SCAN+rVV10 is usually too narrow, so it needn't be nearer the real one than the gap without."], "caution": "Some of these results are doubtful; see the notes after them.", "values": {"host_band_gap_eV": 1.34, "stable_charges": null, "transition_levels": [{"charges": "+2/-1", "above_valence_band_eV": null, "below_conduction_band_eV": null}, {"charges": "-1/-2", "above_valence_band_eV": 0.36, "below_conduction_band_eV": 0.98}]}, "structure": {"cell": {"a": 4.76, "c": 8.955}, "sites": [["Li", "1a", 0, 0, 0], ["Li", "1d", "1/3", "2/3", 0.5], ["Ba", "2i", "2/3", "1/3", 0.2402], ["Sb", "1b", 0, 0, 0.5], ["As", "1c", "1/3", "2/3", 0]], "relaxed_in": "r²SCAN+rVV10", "starting_structure": "a calculated one from the Open Quantum Materials Database"}, "ground_state": {"method": "r²SCAN+rVV10", "program": "our DFT code", "energy_above_hull_meV_per_atom": 14, "magnetic_order": "none"}, "notes_on_the_results": {"notes": ["VASP then ran HSE06 on six of the defect's structures and on the perfect cell, with the atoms held. Those are the states that were stable in r²SCAN or might become so, and the hybrid hasn't tested any other charge. The valence-band top is the perfect cell's highest level, moved by r²SCAN's step from its k-point to the true top, and the gap of 1.3 eV is HSE06's by our DFT code. These values leave out spin–orbit coupling, which narrows the ground state's gap by 0.16 eV.", "As the Fermi level rises through the gap, the defect's charge seems to go from +2 to −1, then −2. (+2/−1) isn't settled: at a charge of 0, a further hole may well be held like the one before it, but this method can't show by how much. The charge of +2 may not be stable at all, since the state at a charge of 0 may lie lower. (−1/−2) lies 0.36 eV above the valence-band top and 0.98 eV below the conduction-band bottom.", "Counting from the valence-band top, the study from r²SCAN+rVV10's energies, in the same gap, has (0/−1) not settled; (−1/−2) at 0.48 eV. That study's energy at a charge of −1 isn't plain r²SCAN's, whose self-interaction tends to spread a carrier. The trapped hole's energy is taken from its orbital, as calculated in the same structure without that carrier.", "At a charge of −2, one Li atom nearby moves 1.0 Å towards the site, and then has 2 As at 2.61 Å, while 2 other Li atoms move 0.9 to 1.0 Å towards the site. At a charge of −1, with one unpaired electron and 68% of the atoms' spin on two Sb, one Li atom nearby moves 1.9 Å towards the site, and then has 2 Sb at 2.83 Å, 1 As at 2.99 Å and 2 Li at 3.42 Å, while one other Li atom moves 1.8 Å towards the site. At a charge of +2, one Li atom nearby moves 3.1 Å, into the empty site, and then has 1 As at 2.74 Å, 2 Li at 2.90 to 3.14 Å and 2 Sb at 2.99 to 3.14 Å, and 3 atoms have between them formed 2 Sb–Sb bonds of 2.86 to 2.95 Å.", "With self-interaction taken out, the study in r²SCAN traps a hole 0.48 eV from the valence-band top, at a charge of −1. Methods can differ by half an eV or more on such a carrier, even on one structure.", "These further numbers aren't settled. By HSE06's own states, at +2, +1, 0, −1 and −2, (0/−1) lies 0.17 eV inside the valence band, and (+2/−1) lies 0.03 eV above the valence-band top.", "At a charge of +2 it has in effect become Li on Ba's site beside a vacancy of Li. No barrier to that change was calculated, so a plain vacancy may persist, with other levels. Only the nearest neighbours are listed, so longer bonds may be left out."]}, "run_times": {"this_property": ["Our DFT code, r²SCAN single point, 2 runs (6 atoms): 8 s (75 k-points) and 16 s (320 k-points) on 4 vCPUs (Intel Xeon).", "Our DFT code, r²SCAN single point with band energies, 3 runs (6 atoms): from 9 s (75 k-points, bands at 18 k-points) to 17 s (75 k-points, bands at 56 k-points) on 4 vCPUs (Intel Xeon), summing to 39 s.", "Our DFT code, HSE06 single point with band energies (6 atoms, 108 k-points, bands at 1 k-point): 53 s on 16 vCPUs (Intel Xeon).", "Our DFT code, r²SCAN DFPT Γ-point phonons, permittivity and Born charges with their ground state (6 atoms, 196 k-points, further k-points of its own for the field's response): 49 s on 16 vCPUs (Intel Xeon).", "pydefect, finite-size charge corrections, 40 runs: 2 to 8 s each on 4 vCPUs, summing to 1.8 min.", "Its runs, timed or not, include those on the perfect crystal, and the semilocal search for the defect's structures."]}}